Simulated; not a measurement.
{"formula": "Ti4SiPN2", "space_group": "P-6m2", "property": "relaxed structure and formation energy", "method": {"name": "r²SCAN", "program": "dft", "known_error": "On compounds other than oxides and halides in our tests, it missed measured formation enthalpies by 0.06 eV per atom and volumes by 1.6% on average. Its competing phases and elements may have used any of our builds. Put on one zero, their energies agreed within 0.13 meV per atom in nine of ten, but about one magnetic run in fifty ended in another state."}, "notes": ["A learned potential took the relaxation's first steps, and DFT finished it. No distortion of lower symmetry was looked for, except any that an order of spins or orbitals brings, so the crystal may be unstable against one.", "The hull is built from a list of measured and predicted phases of these elements, in the same method. Most of those were relaxed by a learned potential and then loosely by DFT, which in a few left the potential's cell as it was.", "In our tests the cohesive energies of 22 transition metals missed by 0.4 eV per atom on average, and a compound carries its elements' errors in proportion.", "The states at the Fermi level are averaged over about 0.1 eV.", "A label such as Ti1 counts that element's sites, in the structure's order.", "Our list of phases has no other structure of this formula, so none was compared."], "values": {"formation_energy_eV_per_atom": -1.418, "energy_above_hull_meV_per_atom": 81, "cohesive_energy_eV_per_atom": 5.96, "band_gap_eV": 0.0, "states_at_fermi_level_per_eV_per_atom": 0.35, "unenhanced_sommerfeld_coefficient_mJ_per_K2_per_mol_of_atoms": 0.81, "density_g_per_cm3": 4.72, "volume_Å3_per_atom": 12.24, "magnetic_order": "none", "dimensions_of_bonding": 3, "is_polar": false, "nearest_neighbours_Å": {"Ti–N": 2.1, "Ti–P": 2.48, "Ti–Si": 2.66}, "neighbours": {"Ti1": "3 N at 2.12 Å, 3 P at 2.48 Å and 10 Ti (3 at 2.89, 6 at 3.07 and 1 at 3.46 Å) [TiN₃P₃ octahedron, angles 77 to 95°]", "Ti2": "3 N at 2.10 Å, 3 Si at 2.66 Å and 9 Ti (3 at 2.89 and 6 at 3.07 Å)", "Si": "6 Ti at 2.66 Å [distorted trigonal prism]", "P": "6 Ti at 2.48 Å", "N": "6 Ti (3 at 2.10 and 3 at 2.12 Å)"}, "shortest_distances_of_other_pairs_Å": {"Si–Si": 3.07}, "lowest_mixture_of_other_formulas": [{"formula": "TiN", "space_group": "Fm-3m", "share_of_atoms": 0.5, "formation_energy_eV_per_atom": -1.943, "structure_is_from": "the Materials Project"}, {"formula": "TiP", "space_group": "P6_3/mmc", "share_of_atoms": 0.25, "formation_energy_eV_per_atom": -1.314, "structure_is_from": "the Materials Project"}, {"formula": "TiSi", "space_group": "Pnma", "share_of_atoms": 0.25, "formation_energy_eV_per_atom": -0.796, "structure_is_from": "the Materials Project"}], "energy_above_that_mixture_meV_per_atom": 81}, "structure": {"cell": {"a": 3.07, "c": 11.997}, "sites": [["Ti", "2g", 0, 0, 0.3558], ["Ti", "2h", "1/3", "2/3", 0.1651], ["Si", "1a", 0, 0, 0], ["P", "1d", "1/3", "2/3", 0.5], ["N", "2i", "2/3", "1/3", 0.2592]], "relaxed_in": "r²SCAN", "before_relaxation": {"source": "a calculated one from the Open Quantum Materials Database", "space_group": "P-6m2", "cell": {"a": 3.068, "c": 12.047}, "sites": [["Ti", "2g", 0, 0, 0.3554], ["Ti", "2h", "1/3", "2/3", 0.1648], ["Si", "1a", 0, 0, 0], ["P", "1d", "1/3", "2/3", 0.5], ["N", "2i", "2/3", "1/3", 0.2586]]}}, "notes_on_the_results": {"notes": ["Through its 3 P and 3 N, Ti1 shares a face with 1 Ti, edges with 9 Ti, and corners with 9 Ti (Ti–N/P–Ti 138 to 179°). Through its 3 N, Ti2 shares edges with 3 Ti, and corners with 9 Ti (Ti–N–Ti 94 to 179°). That count leaves out Si.", "The formation energy is relative to ω-Ti (lower in r²SCAN than its usual form), diamond Si, black P (measured enthalpies usually start from red P or else from white P, which lies higher) and N₂ molecules.", "No lower state came from starting with parallel spins."]}, "run_times": {"relaxation_and_ground_state": ["The learned potential PET-MAD, first guess at the structure, which DFT may not use (8 atoms): 17 s on 4 vCPUs (AMD EPYC).", "r²SCAN single point, 5 runs (8 atoms): from 7 s (432 k-points, light settings) to 14 s (1,280 k-points) on 4 vCPUs (AMD EPYC), summing to 55 s.", "r²SCAN relaxation (8 atoms, 576 k-points, 6 steps): 20 s on 4 vCPUs (AMD EPYC).", "r²SCAN relaxation (8 atoms, 1,280 k-points, 6 steps): 11 s on 16 vCPUs (AMD EPYC).", "r²SCAN single point with band energies (8 atoms, 676 k-points, bands at 204 k-points): 16 s on 4 vCPUs (AMD EPYC).", "Together these used 10 vCPU-minutes."]}}